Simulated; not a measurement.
{"formula": "Fe5(TeO3)6Cl2", "space_group": "P1", "property": "orbital make-up of the electronic states", "method": {"name": "r²SCAN+U+rVV10 (U = 2.5 eV on Fe), with Löwdin's projections of the states", "program": "our DFT code", "known_error": "In our tests on eleven compounds of Cr to Ni, VASP's U, which acts on other orbitals than our DFT code's, gave the d states 1 to 9 points more of the valence edge, in one made the lowest empty state another band's, and moved the d states' centre up by up to 0.4 eV and the anion's p down by up to 0.6 in the five where those were compared, while another choice of orbitals often changes a share by 10 to 60% of itself."}, "notes": ["Our DFT code projects the states on free atoms' orbitals, made orthogonal by Löwdin's method, and our own script averages over energy, so counts and shares are approximate.", "A shell's centre is the mean energy of the middle 80% of its filled states, over all its element's atoms, and its marks are the means around their 10% and 90% points. Its count includes its share of the bonds, so a formally empty shell has one too.", "What a shell has below the lowest energy that is counted, as in the 2s bands of N, O and F, is left out, so its count can be short.", "Energies are from the valence-band top, and states are counted down to −12 eV, or −17 for Te 5s. A shell may have gaps between its marks, so its centre is a mean and needn't be a level. Weight in a distant band can pull a mark far out, and the centre too.", "The U lowers the filled states of the shell that it acts on and raises the empty ones, so these figures depend on its size.", "The shares of the highest filled and the lowest empty state are means over any states that are degenerate with them. Those within 0.3 eV can differ, since a flatter band nearby can outweigh that state.", "The rest of the states lies in shells that aren't named, such as most elements' outer s, or in no orbital, as between the atoms. Most metals' empty p shells aren't projected on, so their neighbours' counts and shares take in part of that weight.", "These states are calculated without spin–orbit coupling, which would split Te 5p.", "The remaining notes are on the crystal's structure and ground state.", "In our tests on oxides, the gap in r²SCAN with a U missed measured ones by 0.5 eV on average, and was about as often too wide as too narrow.", "r²SCAN+U+rVV10 can choose the wrong magnetic order, or give one to a crystal that really has none.", "With a U, an order of the d orbitals can distort a crystal far more than it really does."], "caution": "The crystal's structure or ground state is in some doubt; see the notes after the results.", "structure": {"cell": {"a": 4.889, "b": 9.255, "c": 10.249, "alpha": 75.31, "beta": 89.42, "gamma": 75.11}, "sites": [["Fe", "1a", 0, 0, 0], ["Fe", "1a", 0.0467, 0.8217, 0.5942], ["Fe", "1a", 0.232, 0.4943, 0.7542], ["Fe", "1a", 0.5211, 0.907, 0.292], ["Fe", "1a", 0.8241, 0.3197, 0.8476], ["Te", "1a", 0.1259, 0.6714, 0.1814], ["Te", "1a", 0.3488, 0.2607, 0.1015], ["Te", "1a", 0.4468, 0.1081, 0.7219], ["Te", "1a", 0.6036, 0.7175, 0.8702], ["Te", "1a", 0.6976, 0.563, 0.4963], ["Te", "1a", 0.918, 0.1413, 0.4082], ["Cl", "1a", 0.2627, 0.3536, 0.4282], ["Cl", "1a", 0.7704, 0.4596, 0.1692], ["O", "1a", 0.0694, 0.2067, 0.0128], ["O", "1a", 0.1067, 0.0288, 0.5782], ["O", "1a", 0.162, 0.2936, 0.7399], ["O", "1a", 0.2141, 0.0889, 0.2966], ["O", "1a", 0.266, 0.8493, 0.1711], ["O", "1a", 0.3151, 0.9698, 0.8602], ["O", "1a", 0.3181, 0.6957, 0.7477], ["O", "1a", 0.4159, 0.7573, 0.4664], ["O", "1a", 0.4578, 0.38, 0.9321], ["O", "1a", 0.5909, 0.4442, 0.6639], ["O", "1a", 0.628, 0.0656, 0.1301], ["O", "1a", 0.7255, 0.1318, 0.8373], ["O", "1a", 0.7439, 0.8494, 0.7279], ["O", "1a", 0.7914, 0.9563, 0.4249], ["O", "1a", 0.8332, 0.7274, 0.2957], ["O", "1a", 0.8854, 0.5308, 0.8523], ["O", "1a", 0.9415, 0.7799, 0.0112], ["O", "1a", 0.9816, 0.621, 0.5826]], "relaxed_in": "r²SCAN+U+rVV10 (U = 2.5 eV on Fe)", "starting_structure": "a calculated one from the Materials Project"}, "values": {"filled_shells": {"Fe 3d": {"electrons_per_atom": 5.7, "centre_eV": -6.45, "lower_mark_eV": -8.5, "upper_mark_eV": -2.2}, "Te 5s": {"electrons_per_atom": 1.4, "centre_eV": -9.48, "lower_mark_eV": -11.9, "upper_mark_eV": -2.0}, "Te 5p": {"electrons_per_atom": 1.9, "centre_eV": -5.72, "lower_mark_eV": -7.9, "upper_mark_eV": -2.5}, "Cl 3p": {"electrons_per_atom": 5.6, "centre_eV": -2.69, "lower_mark_eV": -5.0, "upper_mark_eV": -1.6}, "O 2p": {"electrons_per_atom": 5.1, "centre_eV": -4.29, "lower_mark_eV": -7.8, "upper_mark_eV": -2.1}}, "shares_within_0.3_eV_of_the_valence_band_top_percent": {"Fe 3d": 89, "O 2p": 5, "Te 5p": 3, "Cl 3p": 1, "the rest": 1}, "shares_within_0.3_eV_of_the_conduction_band_bottom_percent": {"Fe 3d": 88, "O 2p": 6, "Te 5p": 4, "the rest": 2}, "shares_of_the_highest_filled_state_percent": {"Fe 3d": 87, "O 2p": 6, "Te 5p": 3, "Cl 3p": 2, "the rest": 1}, "shares_of_the_lowest_empty_state_percent": {"Fe 3d": 86, "Te 5p": 7, "O 2p": 5, "the rest": 2}, "other_spins_edge_below_the_valence_band_top_eV": 0.89, "other_spins_edge_above_the_conduction_band_bottom_eV": 0.26, "top_and_bottom_have_opposite_spins": false}, "ground_state": {"method": "r²SCAN+U+rVV10", "program": "our DFT code", "energy_above_hull_meV_per_atom": 6, "magnetic_order": "ferrimagnetic"}, "notes_on_the_results": {"notes": ["The remaining notes are on the crystal's structure and ground state.", "The crystal's relaxation began in space group P-1 with 31 atoms in the primitive cell, and didn't keep that symmetry.", "The electrons with a U may settle in several states, and this is the lowest that a search found in this cell."]}, "run_times": {"this_property": ["Our DFT code, r²SCAN+U+rVV10 single point with density of states (31 atoms, 72 k-points, 504-point k-mesh for the density of states, spin-polarised): 12 min on 16 vCPUs (AMD EPYC)."]}}